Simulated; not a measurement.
{"material": "Sb(0001) on MgO(001) (rock salt structure)", "family": "metal films on oxides and halides", "design": {"metal": "Sb(0001)", "substrate": "MgO(001)"}, "interface": "Sb(0001) on MgO(001) (rock salt structure)", "metal_structure": "α-arsenic", "model": "A clean film on a clean face, at 0 K. It is strained to a common cell with at least six of its atoms to a layer, and never to a smaller one or a multiple of that, even where the two lattices match, so it usually meets the face at many different sites. The work of adhesion is the work to part them, or twice the metal's surface energy if that is less. The contact angle follows from it by the Young–Dupré equation.", "method": "r²SCAN+rVV10 with PAW, in the DFT code. The learned potential PET-MAD searched for the face's reconstruction and the film's placing, and DFT relaxed the lowest that it found, with the ceramic's lower half held and the film's outer layers rigid. There is no dipole correction. Each material's crystal, the ceramic's surface energy and the metal's were calculated once beforehand, and aren't among this design's timed runs. The crystals are from the DFT code, and a surface energy whose method isn't given above is from the DFT code.", "check_against_measurements": {"summary": "The work of adhesion was compared with published wetting, mostly read at second hand (Harding 1970, Ogino 1973, Li 1992, Gladkikh 2015, and others). Nearly all is of liquid drops, whose works were divided by 0.78, the median ratio of the liquids' measured tensions to the calculated surface energies. On 46 pairs, changes were 0.73 J/m² off, against 0.84 for predicting none, but changes of substrate alone were no better than predicting none, and Fe, Co and Ni on silica came out about 1 J/m² too low. So the least change is supported only for a change of metal. A single contact angle, fitted to all pairs, does better, at 0.60. Pairs that reacted in the laboratory were left out, though some are allowed here, such as Ti on MgO. The angle was not scored, and the height and the barrier are unchecked. Three pairs that were found later, on Y₂O₃ and BaTiO₃, were missed by 0.4 to 0.6 J/m², and leave those figures nearly as they are. Only 16 of the listed crystals were compared, so the rest are unchecked, as are films of Sb, Bi and compounds.", "properties": {"work of adhesion": {"bar": "missed, with an error in a change of 0.73 J/m² where at most 0.45 was allowed, and 73% of signs right where 80% were needed", "least_change_taken_as_resolved": "0.8 J/m²"}}, "failed": {"a work of adhesion's change between two substrates": "an error in a change of 0.68 J/m², against a bar of 0.45 and 0.60 for predicting no change"}}, "work_of_adhesion_J_per_m2": 0.32, "work_to_part_J_per_m2": 0.32, "work_to_part_before_sides_relax_J_per_m2": 0.33, "work_to_part_by_PET_MAD_J_per_m2": 0.21, "given_back_as_sides_relax_J_per_m2": {"film": 0.0, "ceramic": 0.0}, "contact_angle_degrees": 85, "metal_surface_energy_J_per_m2": 0.3, "ceramic_surface_energy_mean_of_both_faces_J_per_m2": 1.26, "first_layer_above_highest_ceramic_atom_angstrom": 3.26, "first_layer_to_nearest_ceramic_atom": {"Sb–O": {"least_angstrom": 3.38, "mean_angstrom": 3.49, "film_atoms": 6, "film_atoms_near_the_least": 6, "near_means_within_angstrom": 0.35}, "Sb–Mg": {"least_angstrom": 3.35, "mean_angstrom": 3.46, "film_atoms": 6, "film_atoms_near_the_least": 6, "near_means_within_angstrom": 0.35}}, "in_the_top_angstrom_of_a_cell_of_the_bare_face": "1 O and 1 Mg", "area_angstrom2": 96.8, "film_principal_strains": [0.0534, -0.0558], "angle_as_laid_between_film_shortest_in_plane_bond_and_face_shortest_repeat_degrees": 12.5, "k_mesh": [6, 1, 1], "electron_barrier_with_HSE06_edges_eV": 4.46, "ceramic_HSE06_gap_on_its_mesh_eV": 6.61, "barrier_range_over_the_middle_atoms_eV": 0.08, "barrier_definition": "The bulk's HSE06 conduction edge, lined up on the electrostatic potential at the slab's middle atoms, less the slab's r²SCAN+rVV10 Fermi level. The range is the span of those atoms' line-ups. That span is between single sites of a thin, relaxed slab, and isn't the mean's error. In 173 test designs the innermost atoms alone moved the mean by at most about 0.25 eV.", "crystals": ["Sb is indexed in R-3m, with a = 4.328 Å, c = 11.344 Å, as DFT relaxed it. It started from the Crystallography Open Database's entry 9009655, which PET-MAD relaxed first."], "structure_relaxed_by_PET_MAD": {"cell_angstrom": [[2.966, 2.966, 0.0], [-17.799, 14.832, 0.0], [0.0, 0.0, 30.008]], "elements": ["O", "O", "O", "O", "O", "O", "O", "O", "O", "O", "O", "Mg", "Mg", "Mg", "Mg", "Mg", "Mg", "Mg", "Mg", "Mg", "Mg", "Mg", "O", "O", "O", "O", "O", "O", "O", "O", "O", "O", "O", "Mg", "Mg", "Mg", "Mg", "Mg", "Mg", "Mg", "Mg", "Mg", "Mg", "Mg", "O", "O", "O", "O", "O", "O", "O", "O", "O", "O", "O", "Mg", "Mg", "Mg", "Mg", "Mg", "Mg", "Mg", "Mg", "Mg", "Mg", "Mg", "O", "O", "O", "O", "O", "O", "O", "O", "O", "O", "O", "Mg", "Mg", "Mg", "Mg", "Mg", "Mg", "Mg", "Mg", "Mg", "Mg", "Mg", "Sb", "Sb", "Sb", "Sb", "Sb", "Sb", "Sb", "Sb", "Sb", "Sb", "Sb", "Sb", "Sb", "Sb", "Sb", "Sb", "Sb", "Sb", "Sb", "Sb", "Sb", "Sb", "Sb", "Sb", "Sb", "Sb", "Sb", "Sb", "Sb", "Sb", "Sb", "Sb", "Sb", "Sb", "Sb", "Sb"], "positions_angstrom": [[-13.349, 16.316, 5.5], [-10.383, 13.349, 5.5], [-13.349, 13.349, 5.5], [-7.416, 10.383, 5.5], [-10.383, 10.383, 5.5], [-4.45, 7.416, 5.5], [-7.416, 7.416, 5.5], [-1.483, 4.45, 5.5], [-4.45, 4.45, 5.5], [1.483, 1.483, 5.5], [-1.483, 1.483, 5.5], [-14.832, 14.832, 5.54], [-11.866, 11.866, 5.54], [-11.866, 14.832, 5.54], [-8.899, 8.899, 5.54], [-8.899, 11.866, 5.54], [-5.933, 5.933, 5.54], [-5.933, 8.899, 5.54], [-2.966, 2.966, 5.54], [-2.966, 5.933, 5.54], [2.966, 2.966, 5.54], [0.0, 2.966, 5.54], [-14.832, 14.832, 7.622], [-11.866, 11.866, 7.622], [-11.866, 14.832, 7.622], [-8.899, 8.899, 7.622], [-8.899, 11.866, 7.622], [-5.933, 5.933, 7.622], [-5.933, 8.899, 7.622], [-2.966, 2.966, 7.622], [-2.966, 5.933, 7.622], [0.0, 0.0, 7.622], [0.0, 2.966, 7.622], [-13.349, 16.316, 7.622], [-10.383, 13.349, 7.622], [-13.349, 13.349, 7.622], [-7.416, 10.383, 7.622], [-10.383, 10.383, 7.622], [-4.45, 7.416, 7.622], [-7.416, 7.416, 7.622], [-1.483, 4.45, 7.622], [-4.45, 4.45, 7.622], [1.483, 1.483, 7.622], [-1.483, 1.483, 7.622], [-13.345, 16.316, 9.726], [-10.384, 13.347, 9.716], [-13.35, 13.35, 9.714], [-7.412, 10.386, 9.717], [-10.381, 10.383, 9.714], [-4.451, 7.414, 9.726], [-7.413, 7.416, 9.716], [-1.483, 4.452, 9.71], [-4.45, 4.449, 9.723], [1.486, 1.484, 9.724], [-1.479, 1.481, 9.71], [-14.832, 14.836, 9.742], [-11.868, 11.864, 9.729], [-11.868, 14.834, 9.734], [-8.896, 8.902, 9.731], [-8.898, 11.866, 9.732], [-5.932, 5.929, 9.742], [-5.93, 8.898, 9.735], [-2.966, 2.968, 9.727], [-2.97, 5.936, 9.738], [0.007, -0.004, 9.739], [0.003, 2.965, 9.726], [-14.824, 14.837, 11.838], [-11.874, 11.858, 11.815], [-11.858, 14.824, 11.831], [-8.889, 8.912, 11.818], [-8.897, 11.868, 11.828], [-5.936, 5.926, 11.838], [-5.934, 8.906, 11.831], [-2.954, 2.96, 11.812], [-2.962, 5.926, 11.839], [2.968, 2.972, 11.838], [-0.005, 2.975, 11.814], [-13.34, 16.316, 11.872], [-10.384, 13.341, 11.834], [-13.346, 13.345, 11.818], [-7.408, 10.39, 11.844], [-10.382, 10.384, 11.824], [-4.455, 7.413, 11.874], [-7.414, 7.419, 11.819], [-1.478, 4.448, 11.817], [-4.445, 4.442, 11.848], [1.482, 1.49, 11.857], [-1.48, 1.483, 11.807], [-16.954, 17.212, 15.279], [-30.417, 31.088, 15.234], [-22.903, 22.192, 15.27], [-18.539, 21.227, 15.245], [-28.816, 27.142, 15.276], [-24.468, 26.112, 15.278], [-14.535, 17.817, 16.803], [-30.89, 28.682, 16.709], [-20.467, 22.785, 16.791], [-19.013, 18.805, 16.709], [-26.392, 27.726, 16.796], [-24.946, 23.718, 16.757], [-16.546, 19.256, 19.216], [-15.063, 15.301, 19.216], [-22.479, 24.2, 19.216], [-20.996, 20.245, 19.216], [-28.412, 29.144, 19.216], [-26.929, 25.189, 19.216], [-17.041, 16.949, 20.726], [-30.39, 30.792, 20.726], [-22.974, 21.893, 20.726], [-18.524, 20.904, 20.726], [-28.906, 26.837, 20.726], [-24.457, 25.848, 20.726], [-14.569, 17.608, 22.997], [-30.884, 28.485, 22.997], [-20.502, 22.552, 22.997], [-19.018, 18.597, 22.997], [-26.434, 27.496, 22.997], [-24.951, 23.541, 22.997], [-16.546, 19.256, 24.508], [-15.063, 15.301, 24.508], [-22.479, 24.2, 24.508], [-20.996, 20.245, 24.508], [-28.412, 29.144, 24.508], [-26.929, 25.189, 24.508]]}, "structure_relaxed_by_DFT": {"cell_angstrom": [[2.966, 2.966, 0.0], [-17.799, 14.832, 0.0], [0.0, 0.0, 30.008]], "elements": ["O", "O", "O", "O", "O", "O", "O", "O", "O", "O", "O", "Mg", "Mg", "Mg", "Mg", "Mg", "Mg", "Mg", "Mg", "Mg", "Mg", "Mg", "O", "O", "O", "O", "O", "O", "O", "O", "O", "O", "O", "Mg", "Mg", "Mg", "Mg", "Mg", "Mg", "Mg", "Mg", "Mg", "Mg", "Mg", "O", "O", "O", "O", "O", "O", "O", "O", "O", "O", "O", "Mg", "Mg", "Mg", "Mg", "Mg", "Mg", "Mg", "Mg", "Mg", "Mg", "Mg", "O", "O", "O", "O", "O", "O", "O", "O", "O", "O", "O", "Mg", "Mg", "Mg", "Mg", "Mg", "Mg", "Mg", "Mg", "Mg", "Mg", "Mg", "Sb", "Sb", "Sb", "Sb", "Sb", "Sb", "Sb", "Sb", "Sb", "Sb", "Sb", "Sb", "Sb", "Sb", "Sb", "Sb", "Sb", "Sb", "Sb", "Sb", "Sb", "Sb", "Sb", "Sb", "Sb", "Sb", "Sb", "Sb", "Sb", "Sb", "Sb", "Sb", "Sb", "Sb", "Sb", "Sb"], "positions_angstrom": [[-13.349, 16.316, 5.5], [-10.383, 13.349, 5.5], [-13.349, 13.349, 5.5], [-7.416, 10.383, 5.5], [-10.383, 10.383, 5.5], [-4.45, 7.416, 5.5], [-7.416, 7.416, 5.5], [-1.483, 4.45, 5.5], [-4.45, 4.45, 5.5], [1.483, 1.483, 5.5], [-1.483, 1.483, 5.5], [-14.832, 14.832, 5.54], [-11.866, 11.866, 5.54], [-11.866, 14.832, 5.54], [-8.899, 8.899, 5.54], [-8.899, 11.866, 5.54], [-5.933, 5.933, 5.54], [-5.933, 8.899, 5.54], [-2.966, 2.966, 5.54], [-2.966, 5.933, 5.54], [2.966, 2.966, 5.54], [0.0, 2.966, 5.54], [-14.832, 14.832, 7.622], [-11.866, 11.866, 7.622], [-11.866, 14.832, 7.622], [-8.899, 8.899, 7.622], [-8.899, 11.866, 7.622], [-5.933, 5.933, 7.622], [-5.933, 8.899, 7.622], [-2.966, 2.966, 7.622], [-2.966, 5.933, 7.622], [0.0, 0.0, 7.622], [0.0, 2.966, 7.622], [-13.349, 16.316, 7.622], [-10.383, 13.349, 7.622], [-13.349, 13.349, 7.622], [-7.416, 10.383, 7.622], [-10.383, 10.383, 7.622], [-4.45, 7.416, 7.622], [-7.416, 7.416, 7.622], [-1.483, 4.45, 7.622], [-4.45, 4.45, 7.622], [1.483, 1.483, 7.622], [-1.483, 1.483, 7.622], [-13.348, 16.316, 9.725], [-10.384, 13.346, 9.718], [-13.35, 13.349, 9.719], [-7.415, 10.385, 9.718], [-10.383, 10.383, 9.719], [-4.45, 7.415, 9.725], [-7.415, 7.416, 9.718], [-1.485, 4.452, 9.714], [-4.45, 4.449, 9.723], [1.484, 1.484, 9.723], [-1.482, 1.482, 9.714], [-14.833, 14.835, 9.728], [-11.868, 11.864, 9.72], [-11.867, 14.833, 9.724], [-8.897, 8.901, 9.72], [-8.899, 11.865, 9.723], [-5.933, 5.931, 9.727], [-5.932, 8.899, 9.724], [-2.967, 2.967, 9.718], [-2.969, 5.934, 9.726], [0.003, -0.002, 9.726], [0.001, 2.966, 9.718], [-14.828, 14.835, 11.843], [-11.874, 11.859, 11.829], [-11.861, 14.825, 11.841], [-8.892, 8.907, 11.827], [-8.9, 11.866, 11.846], [-5.938, 5.929, 11.841], [-5.935, 8.906, 11.841], [-2.958, 2.96, 11.826], [-2.964, 5.927, 11.85], [2.964, 2.972, 11.845], [-0.007, 2.974, 11.827], [-13.348, 16.318, 11.823], [-10.385, 13.345, 11.806], [-13.351, 13.349, 11.801], [-7.413, 10.386, 11.808], [-10.382, 10.382, 11.803], [-4.452, 7.415, 11.824], [-7.415, 7.417, 11.801], [-1.482, 4.449, 11.795], [-4.451, 4.448, 11.815], [1.484, 1.485, 11.818], [-1.481, 1.482, 11.793], [-16.997, 17.211, 15.124], [-30.431, 31.084, 15.097], [-22.95, 22.173, 15.124], [-18.551, 21.212, 15.09], [-28.868, 27.135, 15.098], [-24.472, 26.119, 15.103], [-14.572, 17.815, 16.665], [-30.92, 28.682, 16.58], [-20.516, 22.767, 16.649], [-19.038, 18.802, 16.578], [-26.43, 27.72, 16.625], [-24.976, 23.73, 16.61], [-16.536, 19.26, 19.003], [-15.053, 15.305, 19.003], [-22.469, 24.204, 19.003], [-20.986, 20.249, 19.003], [-28.402, 29.148, 19.003], [-26.919, 25.193, 19.003], [-17.03, 16.953, 20.514], [-30.38, 30.796, 20.514], [-22.963, 21.897, 20.514], [-18.514, 20.908, 20.514], [-28.896, 26.841, 20.514], [-24.447, 25.852, 20.514], [-14.558, 17.612, 22.785], [-30.874, 28.489, 22.785], [-20.491, 22.556, 22.785], [-19.008, 18.601, 22.785], [-26.424, 27.5, 22.785], [-24.941, 23.545, 22.785], [-16.536, 19.26, 24.295], [-15.053, 15.305, 24.295], [-22.469, 24.204, 24.295], [-20.986, 20.249, 24.295], [-28.402, 29.148, 24.295], [-26.919, 25.193, 24.295]]}, "run_times": ["search of a film's placings with PET-MAD (124 atoms): 78 s on 16 vCPUs (AMD EPYC).", "r²SCAN+rVV10 relaxation of a slab, 5 runs (36 to 124 atoms): 18 to 220 s each on 16 vCPUs (AMD EPYC).", "r²SCAN+rVV10 relaxation of a joined cell (124 atoms): 580 s on 16 vCPUs (Intel Xeon).", "r²SCAN+rVV10 relaxation of a bare slab, 2 runs (88 atoms): 111 to 146 s each on 16 vCPUs (Intel Xeon).", "r²SCAN+rVV10 relaxation of a bare film in the DFT code, 2 runs (36 atoms): 82 to 91 s each on 16 vCPUs (Intel Xeon).", "r²SCAN+rVV10 single point of a crystal (2 atoms): 12 s on 16 vCPUs (Intel Xeon).", "HSE06 single point of a crystal (2 atoms): 19 s on 16 vCPUs (Intel Xeon).", "r²SCAN+rVV10 single point of a joined cell (124 atoms): 143 s on 16 vCPUs (Intel Xeon)."]}